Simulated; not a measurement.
{"formula": "Ce5Th3N8", "space_group": "R-3m", "property": "plasma frequency and Fermi velocity", "method": {"name": "r²SCAN", "program": "The DFT code and BoltzTraP2 26.3.1", "known_error": "In our tests on 28 metals, its plasma frequencies missed the measured ones by 13% in the median and were mostly too high, most of all in the magnets Fe and FeSn, at 1.7 and 2.6 times the measured."}, "notes": ["BoltzTraP2 interpolated the bands from 1469 irreducible k-points. The sums over the Fermi surface are at 300 K, without spin–orbit coupling. The plasma frequency is Drude's, unscreened. All electrons are taken to have one mean free path λ, which isn't calculated. Correlations that make electrons heavier are left out.", "These are the figures of the magnetic order that is given, and can change much with that order.", "Where Ce's 4f states lie at the Fermi level, their correlation can make the real velocity and plasma frequency far lower.", "The remaining notes are on the crystal's structure and ground state.", "r²SCAN leaves the 4f electron of trivalent Ce at the Fermi level, which can make an insulator a metal. A partly filled 4f shell has several states in r²SCAN, and a calculation can end in one that is up to 0.1 eV per atom above the lowest.", "r²SCAN can give a metal moments that are too large, or that the real one lacks, and can choose the wrong order."], "caution": "The crystal's structure or ground state is in some doubt; see the notes after the results.", "structure": {"cell": {"a": 7.273, "c": 17.75}, "sites": [["Ce", "3a", 0, 0, 0], ["Ce", "3b", 0, 0, 0.5], ["Ce", "9d", 0.5, 0, 0.5], ["Th", "9e", 0.5, 0, 0], ["N", "6c", 0, 0, 0.2528], ["N", "18h", 0.1686, 0.8314, 0.0814]], "relaxed_in": "r²SCAN", "starting_structure": "a calculated one from the Alexandria database"}, "values": {"plasma_frequency_eV": 3.61, "rms_fermi_velocity_1e5_m_per_s": 3.38, "resistivity_times_mean_free_path_1e-16_ohm_m2": 18.7, "lowest_plasma_frequency_eV": 3.55, "highest_plasma_frequency_eV": 3.74, "resistivity_times_mean_free_path_along_best_axis_1e-16_ohm_m2": 17.7, "resistivity_times_mean_free_path_along_worst_axis_1e-16_ohm_m2": 19.2, "spin_polarisation_of_current_percent": -56}, "ground_state": {"method": "r²SCAN", "program": "dft", "energy_above_hull_meV_per_atom": 2, "magnetic_order": "ferromagnetic", "kind_of_order_is_decided_in_this_method": false}, "notes_on_the_results": {"notes": ["The plasma frequency is 3.55 eV in the ab plane and 3.74 along c, with a root mean square of 3.61.", "The resistivity times λ is 19.2 × 10⁻¹⁶ Ω m² in the ab plane and 17.7 along c, with a harmonic mean of 18.7.", "The mean plasma frequency is 1.70 eV for the majority spin and 3.19 eV for the minority spin, which add in squares. In these sums the two spins have 0.57 and 0.16 states per eV and atom, with root-mean-square velocities of 1.80 and 6.32 × 10⁵ m/s. With one relaxation time, the current's spin polarisation is 56%, in favour of the minority spin.", "The remaining notes are on the crystal's structure and ground state.", "The magnetic order is undecided, since the lowest states are too close to rank with confidence."]}, "run_times": {"this_property": ["r²SCAN single point with band energies, 12 runs (16 atoms, 400 k-points, spin-polarised): from 17 s (bands at 85 k-points) to 2.4 min (bands at 320 k-points) on 16 vCPUs, summing to 16 min.", "BoltzTraP2, band interpolation and Boltzmann transport, 5 runs (16 atoms): from 8 s (16 bands, 44 irreducible k-points) to 21 s (17 bands, 1,469 irreducible k-points) on 4 vCPUs (Intel Xeon), summing to 55 s.", "Together these used 4.2 vCPU-hours."]}}